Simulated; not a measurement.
{"formula": "Sc2MgNi2", "space_group": "Immm", "property": "relaxed structure and formation energy", "method": {"name": "r²SCAN", "program": "dft", "known_error": "On alloys and other crystals with few anions or none in our tests, it missed measured formation enthalpies by 0.05 eV per atom and volumes by 1.5% on average. Its competing phases and elements may have used any of our builds. Put on one zero, their energies agreed within 0.13 meV per atom in nine of ten, but about one magnetic run in fifty ended in another state."}, "notes": ["A learned potential took the relaxation's first steps, and DFT finished it. No distortion of lower symmetry was looked for, except any that an order of spins or orbitals brings, so the crystal may be unstable against one.", "The hull is built from a list of measured and predicted phases of these elements, in the same method. Most of those were relaxed by a learned potential and then loosely by DFT, which in a few left the potential's cell as it was.", "In our tests the cohesive energies of 22 transition metals missed by 0.4 eV per atom on average, and a compound carries its elements' errors in proportion.", "The states at the Fermi level are averaged over about 0.1 eV.", "The formation energy is relative to hcp Sc (ferromagnetic in r²SCAN, unlike the real metal; the moments lower that metal by about 40 meV per Sc atom), hcp Mg and ferromagnetic fcc Ni."], "caution": "Some of these results are doubtful; see the notes after them.", "structure": {"cell": {"a": 4.227, "b": 5.359, "c": 7.477}, "sites": [["Sc", "4i", 0, 0, 0.2932], ["Mg", "2b", 0, 0.5, 0.5], ["Ni", "4g", 0, 0.2834, 0]], "relaxed_in": "r²SCAN", "before_relaxation": {"source": "a calculated one from the Alexandria database", "space_group": "Immm", "cell": {"a": 4.266, "b": 5.379, "c": 7.509}, "sites": [["Sc", "4i", 0, 0, 0.2938], ["Mg", "2b", 0, 0.5, 0.5], ["Ni", "4g", 0, 0.281, 0]]}}, "values": {"formation_energy_eV_per_atom": -0.334, "energy_above_hull_meV_per_atom": 43, "cohesive_energy_eV_per_atom": 4.15, "band_gap_eV": 0.0, "states_at_fermi_level_per_eV_per_atom": 0.73, "unenhanced_sommerfeld_coefficient_mJ_per_K2_per_mol_of_atoms": 1.71, "density_g_per_cm3": 4.54, "volume_Å3_per_atom": 16.94, "magnetic_order": "none", "dimensions_of_bonding": 3, "is_polar": false, "nearest_neighbours_Å": {"Ni–Ni": 2.32, "Mg–Ni": 2.6, "Sc–Ni": 2.67}, "neighbours": {"Sc": "6 Ni (2 at 2.67 and 4 at 2.86 Å), 4 Mg (2 at 3.05 and 2 at 3.09 Å) and 5 Sc (1 at 3.09 and 4 at 3.47 Å)", "Mg": "4 Ni at 2.60 Å and 8 Sc (4 at 3.05 and 4 at 3.09 Å)", "Ni": "1 Ni at 2.32 Å, 2 Mg at 2.60 Å and 6 Sc (2 at 2.67 and 4 at 2.86 Å)"}, "lowest_mixture_of_other_formulas": [{"formula": "ScNi", "space_group": "Pm-3m", "share_of_atoms": 0.533, "formation_energy_eV_per_atom": -0.466, "structure_is_from": "the Materials Project"}, {"formula": "Sc2Mg3Ni2", "space_group": "Cmmm", "share_of_atoms": 0.467, "formation_energy_eV_per_atom": -0.274, "structure_is_by_analogy": true}], "energy_above_that_mixture_meV_per_atom": 43}, "notes_on_the_results": {"notes": ["Another structure of this formula, one built by analogy with a form of Y₂MgNi₂, in space group P4/mbm, lies 20 meV per atom below the crystal. That structure has a formation energy of −0.354 eV per atom and 17.0 Å³ per atom, and is listed with 10 atoms in its primitive cell. On its own mesh of k-points, that structure's gap is zero in r²SCAN.", "No lower state came from starting with parallel or opposed spins."]}, "run_times": {"relaxation_and_ground_state": ["The learned potential PET-OMat, first guess at the structure, which DFT may not use (5 atoms): 8 s on 4 vCPUs (AMD EPYC).", "r²SCAN single point, 10 runs: from 9 s (5 atoms, 500 k-points, light settings) to 22 s (10 atoms, 250 k-points, spin-polarised, light settings) on 4 vCPUs (Intel Xeon), summing to 2.5 min.", "r²SCAN single point, 2 runs (10 atoms, 250 k-points, spin-polarised, light settings): 9 s each on 16 vCPUs (AMD EPYC).", "r²SCAN relaxation (5 atoms, 576 k-points, 4 steps): 15 s on 4 vCPUs (Intel Xeon).", "r²SCAN single point with band energies (5 atoms, 576 k-points, bands at 398 k-points): 15 s on 4 vCPUs (Intel Xeon).", "Together these used 17 vCPU-minutes."]}}